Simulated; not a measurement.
{"formula": "Hg2PCl2", "space_group": "C2/m", "property": "spin–orbit splittings at the band edges", "method": {"name": "r²SCAN with spin–orbit coupling", "program": "dft", "known_error": "In our tests on 11 semiconductors with no atom heavier than tellurium, r²SCAN's split-off energies were typically 5% under the measured ones (in Carrier and Wei, arXiv:cond-mat/0403409), while its gaps are usually too narrow, and its spin splittings have had only one test against measurement (Sakano et al., arXiv:1205.3005)."}, "notes": ["The bands, and so the gap, were made self-consistent with spin–orbit coupling, with no atom moved.", "The crystal has an inversion, which with time reversal keeps every level twofold, so no band's spins are split.", "Coordinates of k are in the reciprocal axes of the conventional cell.", "The remaining notes are on the crystal's structure and ground state.", "The gap in r²SCAN+rVV10 is typically 20 to 30% too narrow, by our tests."], "structure": {"cell": {"a": 8.66, "b": 7.97, "c": 7.685, "beta": 117.33}, "sites": [["Hg", "4e", 0.25, 0.25, 0], ["Hg", "4i", 0.2164, 0, 0.4281], ["P", "4i", 0.141, 0, 0.0858], ["Cl", "4h", 0, 0.2243, 0.5], ["Cl", "4i", 0.3946, 0, 0.7807]], "relaxed_in": "r²SCAN+rVV10", "starting_structure": "a calculated one from the Materials Project"}, "values": {"r²SCAN_gap_without_the_coupling_eV": 1.95, "r²SCAN_gap_with_the_coupling_eV": 1.91, "valence_top_at": "near k = (0.97, 0, −0.67)", "conduction_bottom_at": "near k = (0.39, 0, −0.04)", "valence_spin_splitting_meV": 0, "valence_spin_splitting_coefficient_α_eV_Å": 0, "conduction_spin_splitting_meV": 0, "conduction_spin_splitting_coefficient_α_eV_Å": 0}, "ground_state": {"method": "r²SCAN+rVV10", "program": "dft", "energy_above_hull_meV_per_atom": 0, "magnetic_order": "none"}, "notes_on_the_results": {"notes": ["Without the coupling, neither edge is a threefold level that lies clear of the other bands, so no split-off energy is given."]}, "run_times": {"this_property": ["r²SCAN single point, 2 runs (10 atoms): 7 s (45 k-points) and 16 s (175 k-points) on 4 vCPUs (AMD EPYC).", "r²SCAN single point with band energies (10 atoms, 45 k-points, bands at 108 k-points): 10 s on 16 vCPUs (AMD EPYC).", "r²SCAN single point with band energies, 3 runs (10 atoms, 45 k-points): from 10 s (bands at 17 k-points) to 24 s (bands at 73 k-points) on 4 vCPUs (AMD EPYC), summing to 57 s.", "r²SCAN+SOC single point with band energies (10 atoms, 45 k-points, with a search for the band edges over many further k-points): 16 s on 16 vCPUs (AMD EPYC).", "Together these used 12 vCPU-minutes."]}}